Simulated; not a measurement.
{"formula": "Ni9PtGe2", "space_group": "P4/mmm", "property": "orbital make-up of the electronic states", "method": {"name": "r²SCAN, with Löwdin's projections of the states", "program": "our DFT code", "known_error": "In our tests on 61 crystals, our DFT code and VASP agreed within 0.05 eV on a centre and 1 point on a share nine times in ten, but another choice of orbitals often changes a share by 10 to 60% of itself, and typically moves a centre by 0.1 eV, or by 0.3 for an early metal's d and 0.7 for a metal's p."}, "notes": ["Our DFT code projects the states on free atoms' orbitals, made orthogonal by Löwdin's method, and our own script averages over energy, so counts and shares are approximate.", "A shell's centre is the mean energy of the middle 80% of its filled states, over all its element's atoms, and its marks are the means around their 10% and 90% points. Its count includes its share of the bonds, so a formally empty shell has one too.", "Energies are from the Fermi level, and states are counted down to −12 eV, or −17 for Ge 4s and Ge 4p. A shell may have gaps between its marks, so its centre is a mean and needn't be a level. Weight in a distant band can pull a mark far out, and the centre too.", "Densities of states are of both spins, and are converged to about 5%, except beside narrow peaks and in dips. Those at the Fermi level are averaged over about 0.1 eV, so beside a steep edge they take in its tail.", "The rest of the states lies in shells that aren't named, such as most elements' outer s, or in no orbital, as between the atoms. Most metals' empty p shells aren't projected on, so their neighbours' counts and shares take in part of that weight.", "These states are calculated without spin–orbit coupling, which would split Pt 5d.", "The remaining notes are on the crystal's structure and ground state.", "r²SCAN can give a metal moments that are too large, or that the real one lacks, and can choose the wrong order."], "values": {"filled_shells": {"Ni 3d": {"electrons_per_atom": 8.8, "centre_eV": -2.08, "lower_mark_eV": -4.2, "upper_mark_eV": -0.7}, "Pt 5d": {"electrons_per_atom": 9.0, "centre_eV": -4.02, "lower_mark_eV": -5.8, "upper_mark_eV": -0.9}, "Ge 4s": {"electrons_per_atom": 1.5, "centre_eV": -9.95, "lower_mark_eV": -11.8, "upper_mark_eV": -4.0}, "Ge 4p": {"electrons_per_atom": 3.1, "centre_eV": -4.96, "lower_mark_eV": -7.3, "upper_mark_eV": -2.1}}, "states_at_the_fermi_level_per_eV_per_atom": 1.13, "mean_states_per_eV_per_atom_in_ranges_from_the_fermi_level": {"−1.5 to 0 eV": 1.81, "−0.3 to 0 eV": 1.05, "0 to 0.3 eV": 0.93, "0 to 1.5 eV": 0.53}, "shares_at_the_fermi_level_percent": {"Ni 3d": 83, "Pt 5d": 10, "Ge 4p": 3, "Ge 4s": 1, "the rest": 4}, "states_at_the_fermi_level_per_eV_per_atom_of_its_element": {"Ni 3d": 1.25, "Pt 5d": 1.32, "Ge 4s": 0.051, "Ge 4p": 0.18}}, "structure": {"cell": {"a": 3.578, "c": 10.628}, "sites": [["Ni", "1a", 0, 0, 0], ["Ni", "2e", 0, 0.5, 0.5], ["Ni", "2g", 0, 0, 0.3368], ["Ni", "4i", 0, 0.5, 0.1724], ["Pt", "1c", 0.5, 0.5, 0], ["Ge", "2h", 0.5, 0.5, 0.3355]], "relaxed_in": "r²SCAN", "starting_structure": "a calculated one from the Alexandria database"}, "ground_state": {"method": "r²SCAN", "program": "our DFT code", "energy_above_hull_meV_per_atom": 43, "magnetic_order": "ferromagnetic"}, "notes_on_the_results": {"notes": ["Within 1.5 eV of the Fermi level the density of states, per eV and atom and averaged over about 0.1 eV, is highest (2.78) at −1.30 eV. Within 1.5 eV of the Fermi level it is lowest (0.30) at the upper end of that range."]}, "run_times": {"this_property": ["Our DFT code, r²SCAN single point with density of states (12 atoms, 400 k-points, 2,268-point k-mesh for the density of states, spin-polarised): 61 s on 16 vCPUs (AMD EPYC)."]}}